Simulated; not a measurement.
{"material": "Rh(111) on C(001) (diamond structure)", "family": "metal films on covalent crystals", "design": {"metal": "Rh(111)", "substrate": "diamond(001)"}, "interface": "Rh(111) on C(001) (diamond structure)", "metal_structure": "fcc", "model": "A clean film on a clean face, at 0 K. It is strained to a common cell with at least six of its atoms to a layer, and never to a smaller one or a multiple of that, even where the two lattices match, so it usually meets the face at many different sites. The work of adhesion is the work to part them, or twice the metal's surface energy if that is less. The contact angle follows from it by the Young–Dupré equation.", "method": "r²SCAN+rVV10 with PAW at 450 eV, in the DFT code. The learned potential PET-MAD searched for the face's reconstruction and the film's placing, and DFT relaxed the lowest that it found, with the ceramic's lower half held and the film's outer layers rigid. There is no dipole correction. Each material's crystal and surface energy, and an insulator's band edges, were calculated once beforehand, and aren't among this design's timed runs.", "check_against_measurements": {"summary": "This method failed its check. The work of adhesion was compared with published wetting, mostly read at second hand. Nearly all is of liquid drops, whose works were divided by 0.78, the median ratio of the liquids' measured tensions to the calculated surface energies. On 27 pairs, changes were 0.65 J/m² off, where 0.45 was allowed and predicting none gives 0.61, and the values were 0.7 J/m² too high on average, perhaps because the measured faces were oxidised. Changes of metal on one crystal were 0.44 off, against 0.70, and changes of crystal 0.92, against 0.36. The angle was not scored, and the height and the barrier are unchecked. Only six of the listed crystals were compared, and no film of Sb, Bi or a compound.", "properties": {}}, "work_of_adhesion_J_per_m2": 4.01, "work_to_part_J_per_m2": 4.01, "work_to_part_before_sides_relax_J_per_m2": 5.09, "work_to_part_by_PET_MAD_J_per_m2": 3.2, "given_back_as_sides_relax_J_per_m2": {"film": 0.17, "ceramic": 0.9}, "contact_angle_degrees": 60, "metal_surface_energy_J_per_m2": 2.67, "ceramic_surface_energy_mean_of_both_faces_J_per_m2": 5.57, "first_layer_above_highest_ceramic_atom_angstrom": 1.95, "first_layer_to_nearest_ceramic_atom": {"Rh–C": {"least_angstrom": 2.04, "mean_angstrom": 2.2, "film_atoms": 12, "film_atoms_near_the_least": 10, "near_means_within_angstrom": 0.35}}, "in_the_top_angstrom_of_a_cell_of_the_bare_face": "4 C", "area_angstrom2": 76.0, "film_principal_strains": [0.0678, -0.046], "angle_as_laid_between_film_shortest_in_plane_bond_and_face_shortest_repeat_degrees": 8.7, "k_mesh": [5, 2, 1], "electron_barrier_with_HSE06_edges_eV": 4.41, "ceramic_HSE06_gap_on_its_mesh_eV": 5.34, "barrier_range_over_the_middle_atoms_eV": 0.42, "barrier_definition": "The bulk's HSE06 conduction edge, lined up on the electrostatic potential at the slab's middle atoms, less the slab's r²SCAN+rVV10 Fermi level. The range is the span of those atoms' line-ups. That span is between single sites of a thin, relaxed slab, and isn't the mean's error. In 173 test designs the innermost atoms alone moved the mean by at most about 0.25 eV.", "bulk_HSE06_and_r2SCAN_edges_seconds_on_16_CPUs": 7, "structure_relaxed_by_PET_MAD": {"cell_angstrom": [[5.032, 2.516, 0.0], [-5.032, 12.58, 0.0], [0.0, 0.0, 27.285]], "elements": ["C", "C", "C", "C", "C", "C", "C", "C", "C", "C", "C", "C", "C", "C", "C", "C", "C", "C", "C", "C", "C", "C", "C", "C", "C", "C", "C", "C", "C", "C", "C", "C", "C", "C", "C", "C", "C", "C", "C", "C", "C", "C", "C", "C", "C", "C", "C", "C", "C", "C", "C", "C", "C", "C", "C", "C", "C", "C", "C", "C", "C", "C", "C", "C", "C", "C", "C", "C", "C", "C", "C", "C", "C", "C", "C", "C", "C", "C", "C", "C", "C", "C", "C", "C", "C", "C", "C", "C", "C", "C", "C", "C", "C", "C", "C", "C", "C", "C", "C", "C", "C", "C", "C", "C", "C", "C", "C", "C", "C", "C", "C", "C", "C", "C", "C", "C", "C", "C", "C", "C", "Rh", "Rh", "Rh", "Rh", "Rh", "Rh", "Rh", "Rh", "Rh", "Rh", "Rh", "Rh", "Rh", "Rh", "Rh", "Rh", "Rh", "Rh", "Rh", "Rh", "Rh", "Rh", "Rh", "Rh", "Rh", "Rh", "Rh", "Rh", "Rh", "Rh", "Rh", "Rh", "Rh", "Rh", "Rh", "Rh", "Rh", "Rh", "Rh", "Rh", "Rh", "Rh", "Rh", "Rh", "Rh", "Rh", "Rh", "Rh"], "positions_angstrom": [[0.687, 1.26, 5.5], [0.687, 3.776, 5.5], [0.687, 6.292, 5.5], [0.687, 8.807, 5.5], [0.687, 11.323, 5.5], [-4.344, 11.323, 5.5], [-0.688, 13.839, 5.5], [4.344, 3.776, 5.5], [-0.688, 3.776, 5.5], [-0.688, 6.292, 5.5], [-0.688, 8.808, 5.5], [-0.688, 11.323, 5.5], [-3.866, 12.581, 6.179], [1.165, 2.517, 6.179], [1.165, 5.033, 6.179], [1.165, 7.549, 6.179], [1.165, 10.065, 6.179], [-3.866, 10.065, 6.179], [-1.166, 12.581, 6.179], [3.866, 2.518, 6.179], [3.866, 5.034, 6.179], [-1.166, 5.034, 6.179], [-1.166, 7.549, 6.179], [-1.166, 10.065, 6.179], [-0.0, 0.001, 7.237], [-0.0, 2.517, 7.237], [-0.0, 5.033, 7.237], [-0.0, 7.549, 7.237], [-0.0, 10.065, 7.237], [-0.0, 12.581, 7.237], [-2.516, 12.581, 6.983], [2.516, 2.517, 6.983], [2.516, 5.033, 6.983], [2.516, 7.549, 6.983], [-2.516, 7.549, 6.983], [-2.516, 10.065, 6.983], [2.516, 1.259, 7.928], [2.516, 3.775, 7.928], [2.516, 6.291, 7.928], [-2.516, 6.291, 7.928], [-2.516, 8.806, 7.928], [-2.516, 11.322, 7.928], [-0.0, 1.259, 8.072], [-0.0, 3.775, 8.072], [-0.0, 6.291, 8.072], [-0.0, 8.807, 8.072], [-0.0, 11.323, 8.072], [-0.0, 13.838, 8.072], [1.258, 1.258, 8.896], [1.258, 3.774, 8.896], [1.258, 6.29, 8.896], [1.258, 8.806, 8.896], [1.258, 11.322, 8.896], [-3.774, 11.322, 8.896], [-1.258, 13.838, 8.896], [3.774, 3.774, 8.896], [-1.258, 3.774, 8.896], [-1.258, 6.29, 8.896], [-1.258, 8.806, 8.896], [-1.258, 11.322, 8.896], [-3.752, 12.58, 9.785], [1.282, 2.516, 9.785], [1.281, 5.031, 9.785], [1.282, 7.547, 9.786], [1.28, 10.063, 9.783], [-3.753, 10.062, 9.785], [-1.282, 12.58, 9.784], [3.751, 2.518, 9.785], [3.751, 5.032, 9.783], [-1.282, 5.032, 9.786], [-1.282, 7.549, 9.785], [-1.283, 10.064, 9.784], [-0.001, 0.001, 10.622], [-0.001, 2.514, 10.618], [-0.002, 5.031, 10.618], [0.002, 7.55, 10.618], [-0.001, 10.066, 10.617], [-0.003, 12.58, 10.622], [-2.517, 12.58, 10.73], [2.52, 2.518, 10.732], [2.52, 5.032, 10.734], [2.516, 7.548, 10.74], [-2.521, 7.548, 10.733], [-2.522, 10.062, 10.732], [2.52, 1.26, 11.656], [2.524, 3.778, 11.663], [2.519, 6.284, 11.668], [-2.519, 6.296, 11.668], [-2.526, 8.801, 11.661], [-2.524, 11.32, 11.655], [-0.003, 13.838, 11.47], [0.002, 1.26, 11.469], [-0.001, 3.768, 11.46], [0.001, 6.29, 11.46], [0.0, 8.814, 11.46], [-0.007, 11.321, 11.469], [1.182, 1.27, 12.464], [1.177, 3.781, 12.461], [1.178, 6.292, 12.481], [1.169, 8.822, 12.485], [1.155, 11.329, 12.487], [-3.865, 11.331, 12.474], [-1.173, 13.828, 12.477], [3.871, 3.767, 12.489], [-1.17, 3.76, 12.484], [-1.177, 6.287, 12.481], [-1.18, 8.797, 12.459], [-1.187, 11.309, 12.464], [-4.224, 12.602, 13.259], [0.832, 2.535, 13.256], [0.758, 5.033, 13.232], [0.774, 7.556, 13.218], [0.754, 10.078, 13.275], [0.771, 12.598, 13.269], [-0.816, 12.554, 13.264], [4.253, 2.497, 13.273], [-0.762, 2.504, 13.274], [-0.77, 5.025, 13.22], [-0.758, 7.545, 13.229], [-0.839, 10.04, 13.253], [-3.314, 15.755, 15.093], [-0.74, 17.357, 15.294], [-2.726, 18.88, 15.393], [-4.922, 20.199, 15.15], [-0.11, 20.084, 15.157], [-2.286, 21.498, 15.376], [-4.294, 22.964, 15.295], [-6.376, 24.664, 15.214], [-1.688, 24.559, 15.097], [-3.966, 25.606, 15.26], [-1.038, 14.711, 15.282], [1.368, 15.65, 15.187], [-2.659, 14.548, 17.4], [-0.085, 15.902, 17.473], [-2.256, 17.261, 17.404], [-4.298, 18.806, 17.467], [0.328, 18.595, 17.448], [-1.734, 20.085, 17.474], [-3.889, 21.488, 17.45], [-5.947, 23.03, 17.438], [-1.339, 22.835, 17.446], [-3.443, 24.244, 17.457], [-5.522, 25.767, 17.463], [-3.041, 26.952, 17.432], [-2.076, 13.159, 19.598], [0.44, 14.417, 19.598], [-1.656, 15.884, 19.598], [-3.753, 17.352, 19.598], [0.86, 17.142, 19.598], [-1.237, 18.61, 19.598], [-3.334, 20.077, 19.598], [-5.43, 21.545, 19.598], [-0.818, 21.335, 19.598], [-2.914, 22.803, 19.598], [-5.011, 24.271, 19.598], [-2.495, 25.529, 19.598], [-3.194, 15.954, 21.785], [-0.678, 17.212, 21.785], [-2.774, 18.68, 21.785], [-4.871, 20.147, 21.785], [-0.258, 19.938, 21.785], [-2.355, 21.405, 21.785], [-4.452, 22.873, 21.785], [-6.548, 24.341, 21.785], [-1.936, 24.131, 21.785], [-4.032, 25.598, 21.785], [-1.097, 14.486, 21.785], [1.419, 15.744, 21.785]]}, "structure_relaxed_by_DFT": {"cell_angstrom": [[5.032, 2.516, 0.0], [-5.032, 12.58, 0.0], [0.0, 0.0, 27.285]], "elements": ["C", "C", "C", "C", "C", "C", "C", "C", "C", "C", "C", "C", "C", "C", "C", "C", "C", "C", "C", "C", "C", "C", "C", "C", "C", "C", "C", "C", "C", "C", "C", "C", "C", "C", "C", "C", "C", "C", "C", "C", "C", "C", "C", "C", "C", "C", "C", "C", "C", "C", "C", "C", "C", "C", "C", "C", "C", "C", "C", "C", "C", "C", "C", "C", "C", "C", "C", "C", "C", "C", "C", "C", "C", "C", "C", "C", "C", "C", "C", "C", "C", "C", "C", "C", "C", "C", "C", "C", "C", "C", "C", "C", "C", "C", "C", "C", "C", "C", "C", "C", "C", "C", "C", "C", "C", "C", "C", "C", "C", "C", "C", "C", "C", "C", "C", "C", "C", "C", "C", "C", "Rh", "Rh", "Rh", "Rh", "Rh", "Rh", "Rh", "Rh", "Rh", "Rh", "Rh", "Rh", "Rh", "Rh", "Rh", "Rh", "Rh", "Rh", "Rh", "Rh", "Rh", "Rh", "Rh", "Rh", "Rh", "Rh", "Rh", "Rh", "Rh", "Rh", "Rh", "Rh", "Rh", "Rh", "Rh", "Rh", "Rh", "Rh", "Rh", "Rh", "Rh", "Rh", "Rh", "Rh", "Rh", "Rh", "Rh", "Rh"], "positions_angstrom": [[0.687, 1.26, 5.5], [0.687, 3.776, 5.5], [0.687, 6.292, 5.5], [0.687, 8.807, 5.5], [0.687, 11.323, 5.5], [-4.344, 11.323, 5.5], [-0.688, 13.839, 5.5], [4.344, 3.776, 5.5], [-0.688, 3.776, 5.5], [-0.688, 6.292, 5.5], [-0.688, 8.808, 5.5], [-0.688, 11.323, 5.5], [-3.866, 12.581, 6.179], [1.165, 2.517, 6.179], [1.165, 5.033, 6.179], [1.165, 7.549, 6.179], [1.165, 10.065, 6.179], [-3.866, 10.065, 6.179], [-1.166, 12.581, 6.179], [3.866, 2.518, 6.179], [3.866, 5.034, 6.179], [-1.166, 5.034, 6.179], [-1.166, 7.549, 6.179], [-1.166, 10.065, 6.179], [-0.0, 0.001, 7.237], [-0.0, 2.517, 7.237], [-0.0, 5.033, 7.237], [-0.0, 7.549, 7.237], [-0.0, 10.065, 7.237], [-0.0, 12.581, 7.237], [-2.516, 12.581, 6.983], [2.516, 2.517, 6.983], [2.516, 5.033, 6.983], [2.516, 7.549, 6.983], [-2.516, 7.549, 6.983], [-2.516, 10.065, 6.983], [2.516, 1.259, 7.928], [2.516, 3.775, 7.928], [2.516, 6.291, 7.928], [-2.516, 6.291, 7.928], [-2.516, 8.806, 7.928], [-2.516, 11.322, 7.928], [-0.0, 1.259, 8.072], [-0.0, 3.775, 8.072], [-0.0, 6.291, 8.072], [-0.0, 8.807, 8.072], [-0.0, 11.323, 8.072], [-0.0, 13.838, 8.072], [1.258, 1.258, 8.896], [1.258, 3.774, 8.896], [1.258, 6.29, 8.896], [1.258, 8.806, 8.896], [1.258, 11.322, 8.896], [-3.774, 11.322, 8.896], [-1.258, 13.838, 8.896], [3.774, 3.774, 8.896], [-1.258, 3.774, 8.896], [-1.258, 6.29, 8.896], [-1.258, 8.806, 8.896], [-1.258, 11.322, 8.896], [-3.75, 12.58, 9.784], [1.284, 2.516, 9.784], [1.284, 5.031, 9.785], [1.284, 7.548, 9.786], [1.281, 10.063, 9.783], [-3.752, 10.062, 9.784], [-1.282, 12.58, 9.784], [3.752, 2.518, 9.785], [3.751, 5.032, 9.784], [-1.283, 5.032, 9.786], [-1.282, 7.548, 9.785], [-1.284, 10.064, 9.784], [0.001, 0.001, 10.62], [0.001, 2.514, 10.616], [0.0, 5.03, 10.616], [0.002, 7.55, 10.617], [-0.0, 10.066, 10.615], [-0.002, 12.58, 10.619], [-2.516, 12.58, 10.732], [2.521, 2.518, 10.735], [2.521, 5.032, 10.738], [2.516, 7.548, 10.744], [-2.52, 7.547, 10.737], [-2.521, 10.062, 10.734], [2.523, 1.26, 11.661], [2.527, 3.779, 11.668], [2.521, 6.285, 11.676], [-2.519, 6.295, 11.675], [-2.526, 8.801, 11.666], [-2.522, 11.32, 11.66], [-0.001, 13.838, 11.466], [0.005, 1.259, 11.467], [0.001, 3.767, 11.46], [0.002, 6.289, 11.46], [0.001, 8.813, 11.46], [-0.005, 11.321, 11.466], [1.191, 1.268, 12.464], [1.182, 3.78, 12.464], [1.178, 6.292, 12.484], [1.17, 8.822, 12.486], [1.161, 11.331, 12.482], [-3.857, 11.332, 12.47], [-1.174, 13.827, 12.473], [3.872, 3.766, 12.486], [-1.166, 3.76, 12.485], [-1.174, 6.287, 12.482], [-1.182, 8.8, 12.461], [-1.19, 11.31, 12.464], [-4.222, 12.597, 13.253], [0.831, 2.532, 13.258], [0.76, 5.032, 13.244], [0.768, 7.557, 13.226], [0.757, 10.082, 13.272], [0.778, 12.598, 13.259], [-0.811, 12.559, 13.256], [4.255, 2.497, 13.265], [-0.755, 2.502, 13.272], [-0.762, 5.025, 13.224], [-0.757, 7.547, 13.237], [-0.835, 10.045, 13.255], [-3.301, 15.804, 15.093], [-0.74, 17.338, 15.292], [-2.752, 18.831, 15.321], [-4.919, 20.207, 15.177], [-0.16, 20.07, 15.187], [-2.299, 21.494, 15.316], [-4.292, 22.99, 15.291], [-6.37, 24.656, 15.211], [-1.689, 24.55, 15.108], [-3.963, 25.625, 15.248], [-1.029, 14.704, 15.275], [1.391, 15.681, 15.173], [-2.66, 14.579, 17.378], [-0.094, 15.901, 17.449], [-2.26, 17.283, 17.388], [-4.286, 18.835, 17.445], [0.315, 18.592, 17.43], [-1.761, 20.071, 17.422], [-3.865, 21.54, 17.433], [-5.971, 23.031, 17.421], [-1.368, 22.82, 17.429], [-3.436, 24.278, 17.436], [-5.534, 25.768, 17.439], [-3.045, 26.981, 17.407], [-2.091, 13.162, 19.564], [0.425, 14.42, 19.564], [-1.672, 15.887, 19.564], [-3.768, 17.355, 19.564], [0.844, 17.145, 19.564], [-1.252, 18.613, 19.564], [-3.349, 20.08, 19.564], [-5.446, 21.548, 19.564], [-0.833, 21.338, 19.564], [-2.93, 22.806, 19.564], [-5.026, 24.274, 19.564], [-2.51, 25.532, 19.564], [-3.209, 15.957, 21.751], [-0.693, 17.215, 21.751], [-2.79, 18.683, 21.751], [-4.886, 20.15, 21.751], [-0.274, 19.941, 21.751], [-2.37, 21.408, 21.751], [-4.467, 22.876, 21.751], [-6.564, 24.344, 21.751], [-1.951, 24.134, 21.751], [-4.048, 25.601, 21.751], [-1.112, 14.489, 21.751], [1.403, 15.747, 21.751]]}, "run_times": ["search of a film's placings with PET-MAD (168 atoms): 144 s on 16 vCPUs (AMD EPYC).", "r²SCAN+rVV10 relaxation of a slab, 5 runs (48 to 168 atoms): 63 to 446 s each on 16 vCPUs (AMD EPYC, Intel Xeon).", "r²SCAN+rVV10 levels of a slab (168 atoms): 77 s on 16 vCPUs (AMD EPYC)."]}